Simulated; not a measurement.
{"film": "hydrogenated amorphous carbon (a-C:H) with 36% H", "guest": "Cd", "method": "Plane-wave PAW DFT in our DFT code, at Γ, in fixed periodic cells with one added atom of the guest. Many starts were proposed by a learned potential, and r²SCAN found every structure here, with a cutoff of 330 eV, coarse grids and a held total spin. Energies are single points at those structures, with a free spin and the program's search for lower electronic states, in r²SCAN, r²SCAN+rVV10 and PBEsol at 570 eV, and in HSE06 and DD-PBE0 at 510 eV. (The cutoffs are smooth, and the program's warnings quote their upper ends, 10% higher.) Another method may prefer another site, spin or path than r²SCAN's. DD-PBE0 is PBE0 with 1/ε∞ of exact exchange, here 0.27. A full shell with a wide gap was tested for a magnetic state only in r²SCAN. There is no spin–orbit coupling, and no thermal or zero-point term. A cell's highest filled and lowest empty Kohn–Sham levels are given where they lie at the guest, shifted for its images, which can put them outside the gap.", "cells": "The film is modelled by 5 periodic cells, with no surface, which were chosen from 12 for a low energy and a wide gap. Each was built from chosen groups, with no dangling bond, by Wooten, Winer and Weaire's bond switching on our own rough springs, at a chosen 1.75 g/cm³, so its chemistry is assumed, and a deposited film has more defects. The learned potential PET-MAD-S 1.6 then relaxed each, with or without a brief anneal, and kept whichever of 20 or more local disturbances lowered it, and r²SCAN+rVV10 relaxed it to zero stress. This record uses 2 of them.", "check_against_measurements": "We found no measured energy of solution or charge level to check these against. Ten ions' bonds in silica, two silicate glasses and As₂Se₃ were a mean of 3.7% from those in X-ray absorption, and mostly too long, which missed our mark of 3%. The measured ions have compensating charges nearby, which these lack, and six are in a glass of another composition.", "known_errors": "Cells scatter by a median 0.14 eV, and in 10 trials another seed's first search moved the stablest energy by a mean of 0.15 eV (each about 6% of a typical one), and at worst by 0.65 eV. In cells four times as large, 9 energies at charge +1 moved by a mean of 0.02 eV (about 1%), 16 at +2 by 0.10 eV (2%), and 10 at higher charges by 0.25 eV (5%), and at worst by 0.53 eV. About a tenth of charged sites have a potential that is centred away from the guest, and can be further off. VASP's r²SCAN, at the same structures, differed from 21 energies of solution by a mean of 0.04 eV (1.5%). A search twice as hard found a site over 0.1 eV lower for 16 of 81 charges, and ended that much higher for 3. Real films have rarer and deeper sites, and other defects, than a few small cells do, and their density may differ.", "film_alone": {"atoms_in_a_cell": {"C": 96, "H": 54}, "density_g_per_cm3": 1.75, "r²SCAN_permittivity_at_Γ_as_a_median_of_three_cells": {"static": 3.82, "optical": 3.73}, "gap_at_Γ_eV": {"r²SCAN": 2.42, "r²SCAN+rVV10": 2.41, "PBEsol": 2.22, "HSE06": 3.15, "DD-PBE0": 4.03}}, "definitions": "An energy of solution is that of moving one atom from its own crystal (hcp Cd, relaxed in each semilocal method on a dense mesh), or from the vacuum, to the lowest site found in a cell. Any electrons go to or from the middle of that method's gap. A real contact sets another Fermi level, and each eV higher adds the charge × 1 eV, so a negative energy needn't mean that the metal dissolves. A charge is the whole cell's, and needn't be the guest's oxidation state. Its images are corrected by Kumagai and Oba's scheme. Charges from 0 to +2 were tried. A learned potential relaxed over 100 starts in a cell, in its voids and its bonds, and at each charge r²SCAN relaxed the lowest few and some others. The guest replaces no atom, so a slow reaction with the film could end lower. A charge has values only if r²SCAN leaves no loose electron, hole or spin in the film in at least half of the cells, though the film's own bonds may take up or give a pair of electrons. A level under 0 or over the gap lies in a band. Two of the film's atoms count as bonded up to 0.33 Å over their covalent radii's sum, unless both are Si, Ge, B or P and they share two or more N, O or C neighbours. A bond is listed as broken or made only if their distance also changes by over 0.5 Å, and a metal's contacts with metals, Si or Ge aren't listed.", "stablest_charge_at_mid-gap": {"r²SCAN": "0", "r²SCAN+rVV10": "0", "PBEsol": "0", "HSE06": "0", "DD-PBE0": "0"}, "its_mean_energy_of_solution_eV": {"from_its_crystal": {"r²SCAN": 1.15, "r²SCAN+rVV10": 1.03, "PBEsol": 1.25}, "from_the_free_atom": {"r²SCAN": 0.08, "r²SCAN+rVV10": -0.3, "PBEsol": 0.05, "HSE06": 0.45, "DD-PBE0": 0.44}}, "mean_charge_levels_over_the_valence_edge_eV": {"r²SCAN": {"+2/+1": -1.07, "+1/0": -0.15}, "r²SCAN+rVV10": {"+2/+1": -1.06, "+1/0": -0.14}, "PBEsol": {"+2/+1": -0.96, "+1/0": -0.19}, "HSE06": {"+2/+1": -0.78, "+1/0": 0.12}, "DD-PBE0": {"+2/+1": -0.36, "+1/0": 0.53}}, "methods_agree_on": {"the_stablest_charge": true, "the_sign_from_its_crystal": true, "the_sign_from_the_free_atom": false}, "by_charge": {"0": {"mean_from_its_crystal_eV": {"r²SCAN": 1.15, "r²SCAN+rVV10": 1.03, "PBEsol": 1.25}, "mean_from_the_free_atom_eV": {"r²SCAN": 0.08, "r²SCAN+rVV10": -0.3, "PBEsol": 0.05, "HSE06": 0.45, "DD-PBE0": 0.44}, "r²SCAN_lowest_sites": {"cell 1": {"from_its_crystal_eV": 1.36, "film's_bonds_changed": {"broken": {"C–H": 1}, "made": {"C–H": 1}}, "neighbours_Å": "H 2.33", "guest's_Bader_charge_e": 0.14, "cell's_moment_μB": 0, "atoms_within_3.6_Å_of_the_guest_xyz": "H -1.60 -1.13 1.27; H 1.74 1.01 -1.56; H -1.32 -2.26 -0.58; H -1.64 1.98 -1.16; H 0.13 -2.02 -1.96; H 0.51 -0.56 -2.84; H 0.38 -1.15 2.74; C 1.95 1.66 1.62; C 2.79 0.90 0.91; H -2.13 2.25 0.50; H 1.47 1.23 2.50; H 2.33 -0.93 1.92; H -2.63 0.78 1.76; C 0.00 -1.52 -2.92; C -1.78 2.76 -0.40; H -0.40 2.70 1.90; C -2.67 -1.35 1.47; C -0.41 3.38 -0.13; C -2.39 -2.34 -0.79; C 3.18 -0.48 1.41; C 2.68 1.57 -1.66"}, "cell 2": {"from_its_crystal_eV": 0.95, "film's_bonds_changed": "none", "neighbours_Å": "none (the nearest is H at 2.74)", "guest's_Bader_charge_e": 0.1, "cell's_moment_μB": 0, "atoms_within_3.6_Å_of_the_guest_xyz": "H 0.41 -2.71 0.07; H -1.09 2.51 -0.22; H 2.02 -1.92 0.48; H 0.22 1.91 -2.22; H -2.82 0.27 -0.87; H 2.70 0.85 -1.01; C 0.92 -1.92 2.33; H 1.56 2.76 -0.42; H -0.61 0.16 3.22; C 2.10 -2.27 1.51; C -2.49 -2.28 0.81; H 2.53 0.12 2.38; C -2.70 -1.34 1.76; C -3.28 -0.15 1.20; C -3.46 -0.44 -0.31; C -2.97 -1.86 -0.44; C -0.25 -2.56 2.46"}}}, "+1": {"mean_from_its_crystal_eV": {"r²SCAN": 2.51, "r²SCAN+rVV10": 2.37, "PBEsol": 2.55}, "mean_from_the_free_atom_eV": {"r²SCAN": 1.44, "r²SCAN+rVV10": 1.04, "PBEsol": 1.35, "HSE06": 1.91, "DD-PBE0": 1.92}, "r²SCAN_lowest_sites": {"cell 1": {"from_its_crystal_eV": 2.72, "charge_correction_in_that_eV": 0.43, "film's_bonds_changed": "none", "neighbours_Å": "H 2.31, C 2.52", "guest's_Bader_charge_e": 0.57, "cell's_moment_μB": 1.0, "guest's_Hirshfeld_moment_μB": 0.47, "atoms_within_3.6_Å_of_the_guest_xyz": "H 0.06 -1.39 1.84; H -1.26 -1.02 -1.91; C -2.12 -0.04 1.36; H 0.62 -2.49 0.26; H -0.74 1.64 -1.96; H -0.97 2.55 0.07; C -1.99 1.32 1.38; C 1.30 0.58 2.51; C 0.65 1.74 2.24; H 2.78 -1.02 0.60; C -1.79 1.36 -2.03; C -2.04 2.32 0.26; H 1.02 2.51 1.57; C -0.36 -1.28 2.85; H 1.35 -0.11 -2.97; H -0.22 -0.63 -3.23; C -2.59 1.77 -1.03; C -1.83 -0.83 2.64; C -1.25 -0.86 -2.99; H -3.47 -0.49 -0.36; C -3.41 -0.59 0.73; C 2.66 0.16 2.37; C 0.81 -3.46 -0.22; C 0.54 -0.23 3.53"}, "cell 2": {"from_its_crystal_eV": 2.31, "charge_correction_in_that_eV": 0.28, "film's_bonds_changed": "none", "neighbours_Å": "none (the nearest is H at 2.74)", "guest's_Bader_charge_e": 0.11, "cell's_moment_μB": 1.0, "atoms_within_3.6_Å_of_the_guest_xyz": "H 0.38 -2.72 0.12; H -1.12 2.50 -0.18; H 1.99 -1.92 0.53; H 0.19 1.91 -2.17; H 2.65 0.86 -0.96; H -2.87 0.19 -0.79; H 1.53 2.76 -0.37; C 0.89 -1.93 2.39; H -0.63 0.16 3.27; C 2.06 -2.27 1.56; H 2.51 0.10 2.44; C -2.53 -2.29 0.88; C -2.75 -1.34 1.84; H -2.08 1.25 -2.62; C -3.54 -0.48 -0.22; H 1.62 -1.03 -3.03; C -3.35 -0.18 1.27; C -0.28 -2.56 2.51"}}}, "+2": {"mean_from_its_crystal_eV": {"r²SCAN": 4.79, "r²SCAN+rVV10": 4.64, "PBEsol": 4.62}, "mean_from_the_free_atom_eV": {"r²SCAN": 3.72, "r²SCAN+rVV10": 3.31, "PBEsol": 3.42, "HSE06": 4.26, "DD-PBE0": 4.29}, "r²SCAN_lowest_sites": {"cell 1": {"from_its_crystal_eV": 5.0, "charge_correction_in_that_eV": 1.71, "film's_bonds_changed": "none", "neighbours_Å": "H 2.17, C 2.40, C 2.47, C 2.56, C 2.58", "guest's_Bader_charge_e": 0.99, "cell's_moment_μB": 0, "atoms_within_3.6_Å_of_the_guest_xyz": "H -0.76 2.01 0.31; C 1.37 -0.05 -1.97; C 0.26 -1.73 1.74; C -1.82 -0.69 -1.66; C 1.08 -2.22 0.76; H -0.80 -1.99 1.71; H 1.79 2.03 0.45; C -1.15 0.30 -2.49; H -1.38 -0.05 2.40; H 1.90 0.89 -1.95; C 2.00 -1.23 -1.65; C 0.18 -0.27 -2.92; C -2.86 -0.20 -0.78; H -2.41 1.11 1.40; C -1.30 -1.92 -1.93; H 2.14 -2.05 0.91; C 0.73 -3.11 -0.42; C -0.79 3.15 0.21; C 1.13 -2.43 -1.87; C -0.05 -1.84 -2.78; H -3.26 -0.85 0.00; C 0.85 -1.21 3.03; H 0.20 2.47 -2.37; H 1.28 2.38 2.11; C 1.65 2.84 1.19; H 1.90 -0.98 2.82; C -3.27 1.09 -0.88; H 0.81 0.93 3.37"}, "cell 2": {"from_its_crystal_eV": 4.59, "charge_correction_in_that_eV": 1.7, "film's_bonds_changed": {"broken": {"C–C": 2}, "made": {"C–C": 2}}, "neighbours_Å": "C 2.43, C 2.45", "guest's_Bader_charge_e": 0.83, "cell's_moment_μB": 0, "atoms_within_3.6_Å_of_the_guest_xyz": "C -1.33 -1.49 1.40; C -1.23 -0.43 -2.08; H 0.12 2.16 1.24; C 0.13 2.59 0.24; H -0.57 0.88 2.50; C -2.70 0.83 -0.40; C -2.55 -0.65 1.42; C -2.31 0.63 -1.84; C -2.33 1.94 0.29; C -1.30 -2.71 0.54; C -0.73 -1.22 2.72; C -1.79 -1.82 -1.88; C -1.29 2.90 -0.30; H 2.37 0.13 -2.13; C -0.48 -0.13 -3.17; C -1.40 -2.78 -0.80; C -1.19 0.17 3.08; C 1.31 3.20 -0.10; C -2.54 0.19 2.48; C -3.53 -0.29 0.31"}}}}, "doubts": ["Some of these results are doubtful; see the notes after them."], "notes_on_the_results": {"doubts": ["No lower charge than the stablest was tried.", "At charge 0 in cell 1, the film ends 1.02 eV lower in r²SCAN once the guest is taken out again, and that gain isn't counted.", "At charge +1 in cell 1, a site that was lower only by the film's own settling was passed over.", "At charge +1 in cell 2, in r²SCAN, r²SCAN+rVV10, PBEsol, HSE06 and DD-PBE0, a hole lies in the film, or in a new bond between its anions.", "At charge +1 in cell 2, the program questions the state or energy in r²SCAN, r²SCAN+rVV10, PBEsol, HSE06 and DD-PBE0 (unconfirmed_state).", "At charge +2 in cell 1, a site that was lower only by the film's own settling was passed over.", "At charge +2 in cell 2, in r²SCAN, r²SCAN+rVV10, PBEsol, HSE06 and DD-PBE0, a hole lies in the film, or in a new bond between its anions.", "At charge +2 in cell 2, the film ends 0.17 eV lower in r²SCAN once the guest is taken out again, and that gain isn't counted."]}, "run_times": ["the guest's starting places, by geometry alone, 2 runs: 19 to 34 s each on 4 vCPUs (AMD EPYC 9755).", "relaxations with a learned potential, and not DFT, 12 runs (151 atoms): 6 to 40 s each on one shared H100.", "relaxations at each charge, in r²SCAN at the searches' cutoff, in our DFT code, 2 runs (151 atoms): 36 to 65 s each on one H100.", "single points in r²SCAN, then r²SCAN+rVV10, then PBEsol, with the search for lower states, in our DFT code, 8 runs (150 to 151 atoms): 64 to 299 s each on 8 vCPUs (AMD EPYC, AMD EPYC 9755).", "single points in HSE06, then DD-PBE0, with the search for lower states, in our DFT code, 2 runs (150 atoms): 14 s each on one H200.", "relaxations at each charge, in r²SCAN at the searches' cutoff, in our DFT code (151 atoms): 124 s on 4 vCPUs (AMD EPYC 9755).", "relaxations of the film with the guest taken out, in r²SCAN at the searches' cutoff, in our DFT code, 5 runs (150 atoms): 53 to 166 s each on 4 vCPUs (AMD EPYC 9755).", "single points in r²SCAN, with the search for lower states, in our DFT code, 3 runs (150 atoms): 56 to 171 s each on 8 vCPUs (AMD EPYC 9755).", "single points in HSE06, then DD-PBE0, with the search for lower states, in our DFT code, 6 runs (151 atoms): 14 to 44 s each on one H100.", "the free atom in r²SCAN, in our DFT code (1 atoms): 21 s on 8 vCPUs (AMD EPYC).", "the free atom in r²SCAN+rVV10, in our DFT code (1 atoms): 33 s on 8 vCPUs (AMD EPYC).", "the free atom in PBEsol, in our DFT code (1 atoms): 8 s on 8 vCPUs (AMD EPYC).", "the free atom in HSE06, in our DFT code (1 atoms): 29 s on 8 vCPUs (AMD EPYC).", "the free atom in DD-PBE0, in our DFT code (1 atoms): 70 s on 8 vCPUs (AMD EPYC 9755).", "the guest's own crystal, relaxed in r²SCAN, in our DFT code (2 atoms): 21 s on 8 vCPUs (AMD EPYC).", "the guest's own crystal, relaxed in r²SCAN+rVV10, in our DFT code (2 atoms): 26 s on 8 vCPUs (AMD EPYC).", "the guest's own crystal, relaxed in PBEsol, in our DFT code (2 atoms): 16 s on 8 vCPUs (AMD EPYC)."]}